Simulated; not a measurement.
{"formula": "BaPd4BiAs2", "space_group": "P4/mmm", "property": "optical response and colour of a metal", "method": {"name": "r²SCAN", "program": "dft", "known_error": "In our tests on 21 metals, its reflectance near 633 nm missed the measured one by 4 percentage points in the median, but by 19 to 28 in copper, TiN and AuAl₂, and in an earlier test by 38 in VN."}, "notes": ["The spectrum is that of independent particles, without local fields or spin–orbit coupling. The free electrons' damping isn't calculated, but taken as 0.1 eV. The transitions between bands are smeared by 0.1 eV, and their lifetimes, which would smooth peaks and dips, are left out.", "A reflectance is a flat surface's at normal incidence, and the colour is that of its mirror reflection in daylight. They and ε are means over polarisations. The film is free-standing and has that mean ε, and the sunlight is AM1.5G. The sphere is far smaller than the wavelength, and a value for a range is a mean over photon energy.", "The lowest plasmon is taken as the first energy at which ε₁ rises through zero with an ε₂ under 2, or under 5 if that zero is sharp. The strongest peak of energy loss can lie far higher. Over 8 eV ε₁ often grazes zero, so the plasmon can be many eV wide, and another zero could have counted. Its energy hasn't been tested against measurement."], "values": {"unscreened_plasma_energy_of_free_electrons_eV": 4.42, "least_unscreened_plasma_energy_over_polarisations_eV": 1.77, "polarisation_of_plasmon_and_onset": "across c", "lowest_plasmon_eV": 11.23, "interband_onset_eV": null, "reflectance_percent": {"450 nm": 40, "550 nm": 53, "633 nm": 64, "650 nm": 66}, "permittivity_at_633_nm": {"ε1": -9.1, "ε2": 11}, "interband_ε2": {"0.5 eV": 28, "0.75 eV": 27, "1 eV": 28, "1.25 eV": 25, "1.5 eV": 24, "2 eV": 9.9, "3 eV": 7.3, "5 eV": 7.2}, "plasmonic_quality_−ε1/ε2_at_633_nm": 0.84, "colour_CIELAB": {"L*": 78, "a*": 5, "b*": 15, "C*": 16}, "sunlight_absorbed_by_an_opaque_piece_percent": 41, "daylight_through_a_10_nm_film_percent": 44, "width_of_hyperbolic_range_eV": 0.24, "absorption_of_a_small_sphere_in_water_um2_per_um3": {"400 to 700 nm": 28, "700 to 1350 nm": 6.5}, "mean_interband_ε2_from_800_to_2500_nm": 26}, "structure": {"cell": {"a": 4.284, "c": 9.734}, "sites": [["Ba", "1a", 0, 0, 0], ["Pd", "4i", 0, 0.5, 0.3129], ["Bi", "1b", 0, 0, 0.5], ["As", "2h", 0.5, 0.5, 0.1873]], "relaxed_in": "r²SCAN", "starting_structure": "a calculated one from the Alexandria database"}, "ground_state": {"method": "r²SCAN", "program": "dft", "energy_above_hull_meV_per_atom": 90, "magnetic_order": "none"}, "notes_on_the_results": {"notes": ["The free electrons' plasma energy is 4.42 eV (5.3 across c and 1.8 along c). The plasmon is given for light polarised across c, where the crystal conducts best. That polarisation's ε₁ first rises through zero at 1.44 eV, but with an ε₂ of 16 that is too damped to count as a plasmon. The lowest zero that is sharp, or has little loss, is the plasmon at 11.23 eV.", "Up to 8 eV, the mean ε₂ of the transitions between bands has a local peak of 7.3 at 4.9 eV. For light polarised across c, the ε₂ of the transitions between bands is already over 1 at 0.3 eV, the lowest energy that is looked at, so no onset is given. A clear window, in which it stays under 1 just above the plasmon, is looked for only where the plasmon lies under 5 eV.", "At 633 nm, by axis, ε is −6.2 + 11i across c and −15 + 11i along c. Depending on the polarisation, it reflects 58% across c and 76% along c, a contrast of 18 points.", "The absorption of a small sphere of it in water has no strong, clear peak between 0.5 and 5 eV, but rises to 57 μm² per μm³ by 5 eV. The sphere's plasmon needs ε₁ near −3.5 and a small ε₂.", "From 0.38 eV to 0.62 eV the crystal is hyperbolic: ε₁ is negative for one polarisation and positive for another, and in both larger in size than ε₂. The loss matters least at 0.44 eV, where ε is −113 + 54i across c and 39 + 32i along c. Its lower end is set by the positive ε₁, and just beyond it ε is 31 + 31i along c. Its upper end is set by the positive ε₁, and just beyond it ε is 42 + 42i along c."]}, "run_times": {"this_property": ["r²SCAN single point with independent-particle optics (8 atoms, 300 k-points, 75-point k-mesh for the optics, 143 bands, k·p interpolation between the k-points): 2.2 min on 4 vCPUs (Intel Xeon)."]}}